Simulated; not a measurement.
{"formula": "CuTaS2", "space_group": "P6_3mc", "property": "plasma frequency and Fermi velocity", "method": {"name": "r²SCAN", "program": "The DFT code and BoltzTraP2 26.3.1", "known_error": "In our tests on 28 metals, its plasma frequencies missed the measured ones by 13% in the median and were mostly too high, most of all in the magnets Fe and FeSn, at 1.7 and 2.6 times the measured."}, "notes": ["BoltzTraP2 interpolated the bands from 882 irreducible k-points. The sums over the Fermi surface are at 300 K, without spin–orbit coupling. The plasma frequency is Drude's, unscreened. All electrons are taken to have one mean free path λ, which isn't calculated. Correlations that make electrons heavier are left out.", "The remaining notes are on the crystal's structure and ground state.", "r²SCAN puts Cu's and Ag's filled d levels too high, so such a compound's gap is typically 0.6 to 1.1 eV too narrow, and can close."], "caution": "Some of these results are doubtful; see the notes after them.", "structure": {"cell": {"a": 3.363, "c": 13.221}, "sites": [["Cu", "2b", "1/3", "2/3", 0], ["Ta", "2b", "1/3", "2/3", 0.2181], ["S", "2b", "1/3", "2/3", 0.597], ["S", "2b", "1/3", "2/3", 0.8344]], "relaxed_in": "r²SCAN", "starting_structure": "a calculated one from the Alexandria database"}, "values": {"plasma_frequency_eV": 0.41, "rms_fermi_velocity_1e5_m_per_s": 2.27, "resistivity_times_mean_free_path_1e-16_ohm_m2": 684, "lowest_plasma_frequency_eV": 0.39, "highest_plasma_frequency_eV": 0.46, "resistivity_times_mean_free_path_along_best_axis_1e-16_ohm_m2": 579, "resistivity_times_mean_free_path_along_worst_axis_1e-16_ohm_m2": 751}, "ground_state": {"method": "r²SCAN", "program": "dft", "energy_above_hull_meV_per_atom": 52, "magnetic_order": "none"}, "notes_on_the_results": {"notes": ["The plasma frequency is 0.39 eV in the ab plane and 0.46 along c, with a root mean square of 0.41. On their own k-mesh, these sums have 0.021 states per eV and atom at the Fermi level.", "The resistivity times λ is 751 × 10⁻¹⁶ Ω m² in the ab plane and 579 along c, with a harmonic mean of 684.", "In this method it has few carriers, whose number rests on a slight overlap of the bands, so these figures are only rough."]}, "run_times": {"this_property": ["r²SCAN single point with band energies, 2 runs (8 atoms, 432 k-points): 27 s (bands at 72 k-points) and 35 s (bands at 126 k-points) on 4 vCPUs (Intel Xeon).", "r²SCAN single point with band energies, 5 runs (8 atoms, 432 k-points): from 15 s (bands at 320 k-points) to 24 s (bands at 300 k-points) on 16 vCPUs (Intel Xeon), summing to 99 s.", "BoltzTraP2, band interpolation and Boltzmann transport, 4 runs (8 atoms): from 2 s (3 bands, 72 irreducible k-points) to 7 s (3 bands, 882 irreducible k-points) on 4 vCPUs (AMD EPYC), summing to 14 s.", "Together these used 31 vCPU-minutes."]}}